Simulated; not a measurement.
{"formula": "La2Pt3GaSn4", "space_group": "P-4m2", "property": "Mössbauer parameters", "of": {"nucleus": "119Sn"}, "method": {"name": "r²SCAN", "program": "dft", "known_error": "In our tests its isomer shifts missed 27 measured ones by 0.12 mm/s on average, and its splittings were typically a quarter off, and too large for tin(II)."}, "notes": ["The parameters are for atoms at rest. Velocities are for the γ ray of 23.87 keV. The splitting has the sign of eQVzz, for the excited level's tabulated quadrupole moment Q of −132 mb (Stone, IAEA, INDC(NDS)-0833, 2021). A site's number counts its element's sites in the structure's order.", "The isomer shift is against CaSnO₃ or SnO₂, from the density at the nucleus by a straight line that is fitted to the measured shifts of 27 sites. How well it ranks similar crystals hasn't been tested.", "Spin–orbit coupling is left out, which can move the gradients at and beside Pt and Sn. In our tests it moved some heavy elements' by next to nothing, and Bi's in Bi₂Se₃ by over half.", "The remaining notes are on the crystal's structure and ground state.", "r²SCAN puts grey tin, the reference for Sn, about 0.1 eV per atom too far below white tin, the metal (against the real difference in Mehl et al., arXiv:2010.07168). So a metal's formation energy can be about 0.1 eV too high for each Sn atom, as our fit to measured intermetallics also finds, with a wide scatter. That changes its energy above the hull only where elemental Sn is a competing phase."], "structure": {"cell": {"a": 4.625, "c": 10.749}, "sites": [["La", "2g", 0, 0.5, 0.2436], ["Pt", "1a", 0, 0, 0], ["Pt", "2g", 0, 0.5, 0.6249], ["Ga", "1b", 0.5, 0.5, 0], ["Sn", "1c", 0.5, 0.5, 0.5], ["Sn", "1d", 0, 0, 0.5], ["Sn", "2g", 0, 0.5, 0.867]], "relaxed_in": "r²SCAN", "starting_structure": "a calculated one from the Alexandria database"}, "values": {"sites": {"Sn1": {"isomer_shift_mm_per_s": 1.59, "quadrupole_splitting_mm_per_s": 0.83, "Vzz_1e21_V_per_m2": -10.0, "asymmetry": 0, "Vzz_axis": "along c"}, "Sn2": {"isomer_shift_mm_per_s": 1.61, "quadrupole_splitting_mm_per_s": 0.81, "Vzz_1e21_V_per_m2": -9.79, "asymmetry": 0, "Vzz_axis": "along c"}, "Sn3": {"isomer_shift_mm_per_s": 1.71, "quadrupole_splitting_mm_per_s": -0.8, "Vzz_1e21_V_per_m2": 9.54, "asymmetry": 0.29, "Vzz_axis": "at right angles to c"}}, "mean_isomer_shift_mm_per_s": 1.66}, "ground_state": {"method": "r²SCAN", "program": "dft", "energy_above_hull_meV_per_atom": 48, "magnetic_order": "none"}, "notes_on_the_results": {"notes": ["By Löwdin's projections, Sn1's valence shell holds 1.37 s and 2.79 p electrons, of which the p orbital along the axis of Vzz holds 1.05 electrons, and the two across it 0.87 each on average; Sn2's valence shell holds 1.38 s and 2.78 p electrons, of which the p orbital along the axis of Vzz holds 1.04 electrons, and the two across it 0.87 each on average; Sn3's valence shell holds 1.30 s and 2.80 p electrons, of which the p orbital along the axis of Vzz holds 0.84 electrons, and the two across it 0.98 each on average. These counts move charge from anions to cations, so they compare only between sites with like neighbours, and to about 0.03 electron. In our tests an imbalance of under 0.2 electron followed the gradient poorly. In a few test crystals an s electron was worth about +3.6 mm/s of shift, and a p electron −0.4."]}, "run_times": {"this_property": ["r²SCAN single point with electric field gradients (10 atoms, 1,690 k-points): 31 s on 16 vCPUs (AMD EPYC).", "r²SCAN single point with electric field gradients (10 atoms, 784 k-points): 46 s on 4 vCPUs (AMD EPYC).", "r²SCAN single point (10 atoms, 384 k-points): 45 s on 4 vCPUs (AMD EPYC).", "Together these used 14 vCPU-minutes."]}}